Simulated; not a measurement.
{"formula": "Mg4IrPtGe2", "space_group": "P-6m2", "property": "plasma frequency and Fermi velocity", "method": {"name": "r²SCAN", "program": "The DFT code and BoltzTraP2 26.3.1", "known_error": "In our tests on 28 metals, its plasma frequencies missed the measured ones by 13% in the median and were mostly too high, most of all in the magnets Fe and FeSn, at 1.7 and 2.6 times the measured."}, "notes": ["BoltzTraP2 interpolated the bands from 288 irreducible k-points. The sums over the Fermi surface are at 300 K, without spin–orbit coupling. The plasma frequency is Drude's, unscreened. All electrons are taken to have one mean free path λ, which isn't calculated. Correlations that make electrons heavier are left out."], "structure": {"cell": {"a": 4.324, "c": 8.602}, "sites": [["Mg", "2g", 0, 0, 0.3294], ["Mg", "2h", "1/3", "2/3", 0.1628], ["Ir", "1a", 0, 0, 0], ["Pt", "1d", "1/3", "2/3", 0.5], ["Ge", "1e", "2/3", "1/3", 0], ["Ge", "1f", "2/3", "1/3", 0.5]], "relaxed_in": "r²SCAN", "starting_structure": "a calculated one from the Open Quantum Materials Database"}, "values": {"plasma_frequency_eV": 4.42, "rms_fermi_velocity_1e5_m_per_s": 8.95, "resistivity_times_mean_free_path_1e-16_ohm_m2": 23.3, "lowest_plasma_frequency_eV": 0.67, "highest_plasma_frequency_eV": 5.39, "resistivity_times_mean_free_path_along_best_axis_1e-16_ohm_m2": 15.7, "resistivity_times_mean_free_path_along_worst_axis_1e-16_ohm_m2": 703}, "ground_state": {"method": "r²SCAN", "program": "dft", "energy_above_hull_meV_per_atom": 0, "magnetic_order": "none"}, "notes_on_the_results": {"notes": ["The plasma frequency is 5.39 eV in the ab plane and 0.67 along c, with a root mean square of 4.42. On their own k-mesh, these sums have 0.16 states per eV and atom at the Fermi level.", "The resistivity times λ is 15.7 × 10⁻¹⁶ Ω m² in the ab plane and 703 along c, with a harmonic mean of 23.3."]}, "run_times": {"this_property": ["r²SCAN single point with band energies, 2 runs (8 atoms, 405 k-points): 23 s (bands at 64 k-points) and 31 s (bands at 135 k-points) on 4 vCPUs (AMD EPYC).", "r²SCAN single point with band energies, 3 runs (8 atoms, 405 k-points): from 9 s to 16 s (both of those: bands at 320 k-points) on 16 vCPUs (AMD EPYC), summing to 39 s.", "BoltzTraP2, band interpolation and Boltzmann transport, 3 runs (8 atoms, 5 bands): from 6 s (135 irreducible k-points) to 8 s (288 irreducible k-points) on 4 vCPUs (AMD EPYC), summing to 21 s.", "Together these used 15 vCPU-minutes."]}}